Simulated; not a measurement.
{"formula": "TiVO4", "space_group": "I4_1md", "property": "spontaneous polarisation and its reversal", "method": {"name": "r²SCAN+U (U = 1.4 eV on Ti and 1 eV on V), with a search for a non-polar structure from which the Berry phase could be followed, at 0 K", "program": "The DFT code, with our own scripts for that search", "known_error": "The error of these figures isn't known, since our tests against measurement counted no such run."}, "notes": ["References were sought only in the crystal's primitive cell. An antipolar order that needs a larger cell wasn't tried, and could lie far lower, even below the crystal.", "The remaining notes are on the crystal's structure and ground state.", "r²SCAN+U can choose the wrong magnetic order, or give one to a crystal that really has none.", "A U can give moments to a compound with one d electron that really has none, as it does the metal SrVO₃, and VO₂, whose ions really pair."], "caution": "Some of these results are doubtful; see the notes after them.", "structure": {"cell": {"a": 6.401, "c": 5.936}, "sites": [["Ti", "4a", 0, 0, 0], ["V", "4a", 0, 0, 0.4961], ["O", "8b", 0, 0.1953, 0.2466], ["O", "8b", 0, 0.2046, 0.7482]], "relaxed_in": "r²SCAN+U (U = 1.4 eV on Ti and 1 eV on V)", "starting_structure": "a calculated one from the Alexandria database"}, "values": {"spontaneous_polarisation_μC_per_cm2": null, "switching_barrier_upper_bound_meV_per_atom": null, "polar_well_depth_upper_bound_meV_per_atom": null, "ideal_switching_field_upper_bound_MV_per_cm": null}, "ground_state": {"method": "r²SCAN+U", "program": "dft", "energy_above_hull_meV_per_atom": 21, "magnetic_order": "ferromagnetic", "kind_of_order_is_decided_in_this_method": false}, "notes_on_the_results": {"notes": ["No polarisation or barrier is given. The reference is a non-polar structure halfway to the reversed crystal, but it came out with no gap, or one under 0.15 eV, which in a magnet may be a failing of the calculation. Each atom is taken straight to a nearby place of its kind in the reversed copy, so routes on which a group turns far, and most on which layers slide, aren't tried.", "Relaxed with its symmetry held, the reference has space group I4_1/amd, and came out 215 meV per atom above the crystal.", "With its own axes and origin (choice 2), it has a = 6.406 Å and c = 6.419 Å, with Ti at 4a (0, 0.75, 0.125), V at 4b (0, 0.25, 0.375) and O at 16h (0, 0.0407, 0.1979).", "This reference did relax, but we give no depth for the polar well where a calculation on its route failed or is in doubt.", "With a U this crystal's electrons have several states, which weren't searched again in the reference. That could therefore lie lower, so its energy, the well's depth and the field aren't given as values. Where a reference slides back into the crystal, it is relaxed again from a symmetric filling of the orbitals, which can leave it tens of meV per atom too high.", "The remaining notes are on the crystal's structure and ground state.", "Another structure of this formula, one from Alexandria in space group C2/m, lies 16 meV per atom below the crystal.", "The magnetic order is undecided, since the lowest states are too close to rank with confidence.", "The gap depends on the order: in r²SCAN+U and on the same k-points, another state, with opposed spins and no net moment, has a gap that is 0.22 eV wider."]}, "run_times": {"this_property": ["r²SCAN+U relaxation, 9 runs (12 atoms, spin-polarised): from 13 s (256 k-points, 2 steps) to 28 s (192 k-points, 12 steps) on 16 vCPUs (AMD EPYC), summing to 3.0 min.", "r²SCAN+U single point (12 atoms, 9×9×9 k-mesh, spin-polarised): 18 s on 16 vCPUs (AMD EPYC).", "Together these used 53 vCPU-minutes."]}}